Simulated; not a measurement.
{"formula": "Ba2FeInO5", "space_group": "Imma", "property": "effective masses", "method": {"name": "r²SCAN+U without spin–orbit coupling or phonons, as the bare bands' conductivity masses, averaged over each edge's carriers at 300 K", "program": "The DFT code and BoltzTraP2 26.3.1", "known_error": "We have no test on magnets, whose masses depend strongly on the functional and the U."}, "notes": ["A carrier's mass is the harmonic mean over directions.", "The distance to the next band is the least at one k-point, among the states within 0.1 eV of the edge.", "Spin–orbit coupling on its heavy atoms can change the masses markedly.", "The moments are held in their order, which a real crystal may have lost at 300 K. Another order, even of nearly the same energy, can halve or double a heavy mass.", "Values are capped at 50 mₑ. A heavier mass is only rough, and the interpolation's noise can make it far too light.", "These masses can depend strongly on the U, and with the same U two codes differed by a quarter in one of our tests. Real carriers in such a crystal may hop as small polarons, which are left out.", "The remaining notes are on the crystal's structure and ground state.", "In our tests on oxides, the gap in r²SCAN with a U missed measured ones by 0.5 eV on average, and was about as often too wide as too narrow.", "r²SCAN+U can choose the wrong magnetic order, or give one to a crystal that really has none."], "values": {"electron_mass_mₑ": 0.46, "electron_masses_by_direction_mₑ": {"along a": 0.39, "along c": 0.42, "along b": 0.63}, "electron_density_of_states_mass_mₑ": 0.45, "effective_density_of_conduction_states_at_300_K_per_cm3": 7.6e+18, "distance_to_the_next_conduction_band_of_its_spin_eV": 0.23, "hole_mass_mₑ": 0.75, "hole_masses_by_direction_mₑ": {"along a": 0.42, "along c": 0.62, "along b": "over 50"}, "hole_density_of_states_mass_mₑ": 1.9, "effective_density_of_valence_states_at_300_K_per_cm3": 6.8e+19, "distance_to_the_next_valence_band_of_its_spin_eV": 0.0}, "structure": {"cell": {"a": 5.956, "b": 15.681, "c": 6.125}, "sites": [["Ba", "8h", 0, 0.1183, 0.5043], ["Fe", "4e", 0, 0.25, 0.0613], ["In", "4a", 0, 0, 0], ["O", "4c", 0.25, 0.25, 0.25], ["O", "8g", 0.25, 0.0124, 0.25], ["O", "8h", 0, 0.1436, 0.9293]], "relaxed_in": "r²SCAN+U (U = 2.5 eV on Fe)", "starting_structure": "a guess, made by putting other elements into another crystal's structure, and relaxing or resizing it with learned potentials"}, "ground_state": {"method": "r²SCAN+U", "program": "dft", "energy_above_hull_meV_per_atom": 0, "magnetic_order": "antiferromagnetic"}, "notes_on_the_results": {"notes": ["Holes: 0.42 mₑ along a, 0.62 along c and over 55000 along b, with a harmonic mean of 0.75. Their density-of-states mass, with all bands and valleys, is 1.94 mₑ. Two bands of one spin meet at the edge.", "The magnetic cell is twice as large as the crystal's primitive cell. That folds the bands, so the next band can be the same one, brought from another wavevector.", "The remaining notes are on the crystal's structure and ground state.", "The crystal's relaxation began in space group Ima2 with 18 atoms in the primitive cell, and ended within 0.03 Å of the higher symmetry of space group Imma."]}, "run_times": {"this_property": ["r²SCAN+U single point with band energies, 7 runs (36 atoms, 72 k-points, spin-polarised): from 29 s (bands at 1 k-point) to 4.2 min (bands at 320 k-points) on 16 vCPUs (AMD EPYC), summing to 13 min.", "BoltzTraP2, band interpolation and Boltzmann transport (36 atoms, 10 bands, 282 irreducible k-points): 6 s on 4 vCPUs (Intel Xeon).", "Together these used 3.4 vCPU-hours."]}}